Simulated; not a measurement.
{"formula": "(C6H10O4N2)Cl2", "space_group": "P-1", "property": "effective masses", "method": {"name": "r²SCAN+rVV10 without spin–orbit coupling or phonons, as the bare bands' conductivity masses, averaged over each edge's carriers at 300 K", "program": "The DFT code and BoltzTraP2 26.3.1"}, "notes": ["A carrier's mass is the harmonic mean over directions.", "The distance to the next band is the least at one k-point, among the states within 0.1 eV of the edge.", "Coordinates of k are in the reciprocal axes of the conventional cell.", "The remaining notes are on the crystal's structure and ground state.", "In a crystal of molecules, the gap in r²SCAN+rVV10 was typically 35 to 45% narrower than by G₀W₀ in our tests."], "caution": "Some of these results are doubtful; see the notes after them.", "values": {"electron_mass_mₑ": 3.0, "electron_masses_by_direction_mₑ": {"at 10° from a": 1.3, "at 10° from the normal to the ac plane": 5.8, "at 9° from the normal to the ab plane": 13}, "electron_density_of_states_mass_mₑ": 3.5, "effective_density_of_conduction_states_at_300_K_per_cm3": 1.6e+20, "conduction_bottom_at": "zone-boundary point k = (−0.5, 0.5, 0.5)", "distance_to_the_next_conduction_band_eV": 1.06, "hole_mass_mₑ": 12, "hole_masses_by_direction_mₑ": {"at 31° from [101]": 7.0, "at 3° from [10−1]": 11, "at 3° from the normal to the ac plane": 44}, "hole_density_of_states_mass_mₑ": 11, "effective_density_of_valence_states_at_300_K_per_cm3": 9.4e+20, "valence_top_at": "zone-boundary point k = (0.5, 0, 0)", "distance_to_the_next_valence_band_eV": 0.72}, "structure": {"cell": {"a": 4.535, "b": 6.474, "c": 8.308, "alpha": 97.35, "beta": 105.01, "gamma": 103.97}, "sites": [["C", "2i", 0.0715, 0.1725, 0.1272], ["C", "2i", 0.1745, 0.8456, 0.0192], ["C", "2i", 0.2501, 0.0258, 0.1504], ["H", "2i", -0.0156, 0.4426, 0.2452], ["H", "2i", 0.1459, 0.3027, 0.3804], ["H", "2i", 0.3716, 0.4616, 0.2893], ["H", "2i", 0.4266, 0.0459, 0.6758], ["H", "2i", 0.5108, 0.7186, 0.1207], ["O", "2i", 0.3199, 0.6855, 0.0222], ["O", "2i", 0.4918, 0.077, 0.2977], ["N", "2i", 0.1465, 0.3539, 0.2669], ["Cl", "2i", 0.186, 0.2878, 0.6436]], "relaxed_in": "r²SCAN+rVV10", "starting_structure": "a measured one from the Crystallography Open Database"}, "ground_state": {"method": "r²SCAN+rVV10", "program": "dft", "energy_above_hull_meV_per_atom": 166, "magnetic_order": "none"}, "notes_on_the_results": {"notes": ["The remaining notes are on the crystal's structure and ground state.", "Its volume ends 5% smaller than in the measured structure from which it began. The calculation leaves out thermal and zero-point expansion."], "on_the_method": {"known_error": "We have no test on crystals of molecules or on bands as narrow as its holes', whose masses depend strongly on the functional, and whose real carriers often hop as small polarons."}}, "run_times": {"this_property": ["r²SCAN+rVV10 single point with band energies, 6 runs (24 atoms, 56 k-points): from 6 s (bands at 1 k-point) to 14 s (bands at 320 k-points) on 16 vCPUs (AMD EPYC), summing to 62 s.", "BoltzTraP2, band interpolation and Boltzmann transport (24 atoms, 2 bands, 578 irreducible k-points): 8 s on 4 vCPUs (AMD EPYC).", "Together these used 17 vCPU-minutes."]}}